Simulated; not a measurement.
{"formula": "Ba3PbBr4F4", "space_group": "P4mm", "property": "refractive index and optical absorption", "method": {"name": "r²SCAN with spin–orbit coupling, by independent particles, with the shift that would give HSE06's gap without the coupling, and without excitons, local fields or phonons", "program": "dft", "known_error": "In our tests it missed 15 measured gaps of compounds of Tl, Pb or Bi by 0.4 eV on average, mostly too low, and eight refractive indices were 4% too high."}, "notes": ["Each transition is smeared by 0.1 eV, which limits how well an onset is placed.", "In our tests on five halides of Tl or Pb, HSE06's gap with the coupling was 0.4 to 1.0 eV narrower than the measured one.", "The remaining notes are on the crystal's structure and ground state.", "Without spin–orbit coupling, the gap in r²SCAN+rVV10 of a halide of Tl or Pb is typically about 10% too narrow.", "With spin–orbit coupling a gap in r²SCAN+rVV10 is usually too narrow, so it needn't be nearer the real one than the gap without."], "structure": {"cell": {"a": 4.427, "c": 14.775}, "sites": [["Ba", "1a", 0, 0, 0], ["Ba", "1a", 0, 0, 0.4895], ["Ba", "1b", 0.5, 0.5, 0.6861], ["Pb", "1b", 0.5, 0.5, 0.1873], ["Br", "1a", 0, 0, 0.26], ["Br", "1a", 0, 0, 0.7673], ["Br", "1b", 0.5, 0.5, 0.4073], ["Br", "1b", 0.5, 0.5, 0.9184], ["F", "2c", 0.5, 0, 0.0966], ["F", "2c", 0.5, 0, 0.5875]], "relaxed_in": "r²SCAN+rVV10", "starting_structure": "a calculated one, made by putting other elements into a structure from the Materials Project or the Crystallography Open Database and relaxing it with the learned potential PET-OMat"}, "values": {"refractive_index_at_long_wavelengths": 1.9, "electronic_permittivity": 3.59, "refractive_index_at_589_nm": 1.94, "refractive_index_at_589_nm_by_polarisation": {"across c": 1.96, "along c": 1.92}, "birefringence_at_long_wavelengths": 0.032, "birefringence_at_589_nm": 0.038, "abbe_number": 25, "onset_of_direct_absorption_at_1_per_μm_eV": 4.36, "onset_above_band_gap_eV": 0.14, "onset_of_direct_absorption_at_10_per_μm_eV": 4.42, "direct_absorption_at_589_nm_per_μm": 0, "efficiency_of_an_ideal_solar_cell_0.5_μm_thick_by_direct_absorption_percent": 0.0}, "ground_state": {"method": "r²SCAN+rVV10", "program": "dft", "energy_above_hull_meV_per_atom": 10, "magnetic_order": "none"}, "notes_on_the_results": {"notes": ["Every transition is moved up by 0.62 eV, which without the coupling would make the least direct gap 4.96 eV, as in HSE06. The coupling narrows r²SCAN's least direct gap by 0.60 eV, to 3.74 eV, which the shift makes 4.36 eV. It narrows r²SCAN's band gap by 0.66 eV, and the same change turns the 4.88 eV in HSE06 into 4.22 eV.", "All polarisations reach 1 per μm together, at 4.36 eV.", "Up to 11 eV, the mean ε₂, smoothed by 0.1 eV, has peaks of 2.6 at 4.6 eV and 5.6 at 8.2 eV.", "Without the coupling, by the same functional and shift, absorption would reach 1 per μm at 4.96 eV, which is 0.08 eV above its band gap of 4.88 eV; the spread between polarisations would be 0.08 eV; the index at 589 nm would be 1.92; the Abbe number would be 30.9; a film's efficiency would be 0.0%."]}, "run_times": {"this_property": ["r²SCAN single point, 2 runs (12 atoms): 11 s (32 k-points) and 24 s (144 k-points) on 4 vCPUs (Intel Xeon).", "r²SCAN single point with band energies, 2 runs (12 atoms, 32 k-points): 19 s (bands at 10 k-points) and 26 s (bands at 43 k-points) on 4 vCPUs (Intel Xeon).", "HSE06 single point with band energies (12 atoms, 18 k-points, bands at 7 k-points): 17 s on 16 vCPUs (Intel Xeon).", "r²SCAN+SOC single point with band energies (12 atoms, 32 k-points, with a search for the band edges over many further k-points): 16 s on 16 vCPUs (Intel Xeon).", "r²SCAN+SOC single point with independent-particle optics (12 atoms, 98 k-points, 6,272-point k-mesh for the optics, 238 bands): 23 min on 16 vCPUs (Intel Xeon).", "r²SCAN single point with independent-particle optics (12 atoms, 98 k-points, 6,272-point k-mesh for the optics, 119 bands): 2.5 min on 16 vCPUs (Intel Xeon).", "r²SCAN single point with independent-particle optics (12 atoms, 64 k-points, 16-point k-mesh for the optics, 119 bands, k·p interpolation between the k-points): 42 s on 4 vCPUs (Intel Xeon).", "Together these used 7.1 vCPU-hours."]}}